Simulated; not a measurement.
{"formula": "Rb3Ba2NpSe6", "space_group": "C2/m", "property": "orbital make-up of the electronic states", "method": {"name": "r²SCAN+rVV10, with Löwdin's projections of the states", "program": "our DFT code", "known_error": "In our tests on 61 crystals, our DFT code and VASP agreed within 0.05 eV on a centre and 1 point on a share nine times in ten, but another choice of orbitals often changes a share by 10 to 60% of itself, and typically moves a centre by 0.1 eV, or by 0.3 for an early metal's d and 0.7 for a metal's p."}, "notes": ["Our DFT code projects the states on free atoms' orbitals, made orthogonal by Löwdin's method, and our own script averages over energy, so counts and shares are approximate.", "A shell's centre is the mean energy of the middle 80% of its filled states, over all its element's atoms, and its marks are the means around their 10% and 90% points. Its count includes its share of the bonds, so a formally empty shell has one too.", "Energies are from the valence-band top, and states are counted down to −12 eV, or −17 for Rb 4p, Ba 5p, Np 6d and Se 4p. A shell may have gaps between its marks, so its centre is a mean and needn't be a level. Weight in a distant band can pull a mark far out, and the centre too.", "In reality the 5f states of Np are much changed by spin–orbit coupling and by correlation, which are left out, so their figures are only a rough guide.", "The shares of the highest filled and the lowest empty state are means over any states that are degenerate with them. Those within 0.3 eV can differ, since a flatter band nearby can outweigh that state.", "The rest of the states lies in shells that aren't named, such as most elements' outer s, or in no orbital, as between the atoms. Most metals' empty p shells aren't projected on, so their neighbours' counts and shares take in part of that weight.", "The empty d shell of Ba is projected on for the shares, and not for the counts.", "The d shells of Ba and Np are wide enough to take in part of the neighbours' states, so their weight in the filled states can be too high.", "These states are calculated without spin–orbit coupling, which would split Ba 5p, Rb 4p and Se 4p.", "The remaining notes are on the crystal's structure and ground state.", "A partly filled 5f shell has several states in r²SCAN, and a calculation can end in one that is up to 0.1 eV per atom above the lowest, with another gap and another ranking of the magnetic orders.", "The ground state's moments on neptunium are the spins alone, without the orbital moments that spin–orbit coupling brings. The real moments on neptunium, and their order, may be quite different, or they may vanish.", "r²SCAN puts the filled 5f levels of neptunium too high and the empty ones too low, so the real gap may be much wider than r²SCAN's.", "r²SCAN+rVV10 can choose the wrong magnetic order, or give one to a crystal that really has none."], "caution": "The crystal's structure or ground state is in some doubt; see the notes after the results.", "structure": {"cell": {"a": 7.907, "b": 13.716, "c": 8.228, "beta": 109.01}, "sites": [["Rb", "2a", 0, 0, 0], ["Rb", "4g", 0, 0.326, 0], ["Ba", "4h", 0, 0.1662, 0.5], ["Np", "2d", 0, 0.5, 0.5], ["Se", "4i", 0.2827, 0, 0.7065], ["Se", "8j", 0.214, 0.3541, 0.7059]], "relaxed_in": "r²SCAN+rVV10", "starting_structure": "a calculated one from the Alexandria database"}, "values": {"filled_shells": {"Rb 4p": {"electrons_per_atom": 6.0, "centre_eV": -10.42, "lower_mark_eV": -10.9, "upper_mark_eV": -10.2}, "Ba 5p": {"electrons_per_atom": 6.0, "centre_eV": -12.06, "lower_mark_eV": -12.6, "upper_mark_eV": -10.9}, "Np 6d": {"electrons_per_atom": 2.5, "centre_eV": null, "lower_mark_eV": null, "upper_mark_eV": -1.5}, "Np 5f": {"electrons_per_atom": 3.9, "centre_eV": -0.87, "lower_mark_eV": -1.3, "upper_mark_eV": -0.1}, "Se 4p": {"electrons_per_atom": 5.0, "centre_eV": -1.19, "lower_mark_eV": -2.1, "upper_mark_eV": -0.4}}, "shares_within_0.3_eV_of_the_valence_band_top_percent": {"Se 4p": 68, "Np 5f": 27, "Ba 5d": 2, "the rest": 3}, "shares_within_0.3_eV_of_the_conduction_band_bottom_percent": {"Np 5f": 50, "Se 4p": 42, "Ba 5d": 2, "the rest": 6}, "shares_of_the_highest_filled_state_percent": {"Se 4p": 55, "Np 5f": 40, "Ba 5d": 2, "the rest": 3}, "shares_of_the_lowest_empty_state_percent": {"Np 5f": 53, "Se 4p": 36, "Ba 5d": 5, "the rest": 6}}, "ground_state": {"method": "r²SCAN+rVV10", "program": "our DFT code", "energy_above_hull_meV_per_atom": 31, "magnetic_order": "antiferromagnetic"}, "notes_on_the_results": {"notes": ["Part of Np 6d lies far down, among the s bands, which pull its lower mark down to −11.5 eV, and can pull its centre too, which comes out at −3.19 eV, so neither is given as a value.", "The highest energy at which Rb 4p holds most of the states is −9.96 eV, and the next band begins 7.35 eV above that. The highest energy at which Ba 5p holds most of the states is −11.91 eV, with no empty range between that and the next filled states.", "The remaining notes are on the crystal's structure and ground state.", "In its magnetic order, a distortion strains the crystal by up to 0.4% and shifts atoms by up to 0.01 Å, which is averaged out in the structure that is given."]}, "run_times": {"this_property": ["Our DFT code, r²SCAN+rVV10 single point with density of states, 2 runs (24 atoms, 48 k-points, 245-point k-mesh for the density of states, spin-polarised): 5.3 to 5.8 min each on 16 vCPUs (AMD EPYC).", "Of these, the runs added for the analysis of the shells (methods run: r²SCAN+rVV10) used 93 vCPU-minutes.", "Of these, the runs added for the analysis of the band edges (methods run: r²SCAN+rVV10) used 86 vCPU-minutes.", "A calculation may also rest on runs that weren't added for it."]}}